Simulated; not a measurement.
{"formula": "Na3PuO4(OH)2", "space_group": "Fdd2", "property": "refractive index and optical absorption", "method": {"name": "r²SCAN by independent particles, moved to HSE06's gap, without excitons, local fields, phonons or spin–orbit coupling", "program": "dft", "known_error": "We have no test on magnets, and in our tests on 54 other crystals with direct gaps over 1.2 eV, it missed the refractive index measured below the gap by 3% on average."}, "notes": ["In a magnet one shift for all transitions is crude, and those within an ion's own shell, which colour many such crystals, are missing. With Pu, spin–orbit coupling could lower the edge by anything from almost nothing to about 1.2 eV, and no value from this spectrum is corrected for that. If p, d or f levels of Pu form a band edge, spin–orbit coupling mixes them, which can brighten a weak or forbidden transition, though not one that parity forbids. r²SCAN misplaces the f levels of Pu, so the transitions from or to them are unreliable.", "Spin–orbit coupling, which is left out, splits a partly filled f shell, and may change the gap and this spectrum markedly.", "The onsets share the error of HSE06's gap. We have no test on such magnets, and in our tests on four magnetic dioxides of actinides HSE06 missed the measured gap by 0.3 eV on average.", "Coordinates of k are in the reciprocal axes of the conventional cell.", "The remaining notes are on the crystal's structure and ground state.", "A partly filled 5f shell has several states in r²SCAN, and a calculation can end in one that is up to 0.1 eV per atom above the lowest, with another gap and another ranking of the magnetic orders.", "r²SCAN puts the filled 5f levels of plutonium too high and the empty ones too low, so the real gap may be much wider than r²SCAN's, as it was by 1.5 to 2 eV in our tests of three dioxides.", "With spin–orbit coupling a gap in r²SCAN is usually too narrow, so it needn't be nearer the real one than the gap without.", "r²SCAN can choose the wrong magnetic order, or give one to a crystal that really has none."], "caution": "The crystal's structure or ground state is in some doubt; see the notes after the results.", "values": {"refractive_index_at_long_wavelengths": 1.82, "electronic_permittivity": 3.3, "refractive_index_at_589_nm": 1.87, "refractive_index_at_589_nm_by_polarisation": {"along a": 1.8, "along b": 1.87, "along c": 1.94}, "birefringence_at_long_wavelengths": 0.128, "birefringence_at_589_nm": 0.137, "abbe_number": 19, "onset_of_direct_absorption_at_1_per_μm_eV": 3.85, "onset_above_band_gap_eV": 0.24, "onset_of_direct_absorption_at_10_per_μm_eV": 4.06, "direct_absorption_at_589_nm_per_μm": 0, "efficiency_of_an_ideal_solar_cell_0.5_μm_thick_by_direct_absorption_percent": 0.2}, "structure": {"cell": {"a": 5.915, "b": 19.963, "c": 10.188}, "sites": [["Na", "8a", 0, 0, 0], ["Na", "16b", -0.0042, 0.091, 0.6578], ["Pu", "8a", 0, 0, 0.3349], ["O", "16b", 0.0572, 0.1793, 0.0976], ["O", "16b", 0.1066, 0.1977, 0.715], ["O", "16b", 0.1089, 0.1981, 0.4535], ["H", "16b", 0.004, 0.1376, 0.1356]], "relaxed_in": "r²SCAN", "starting_structure": "a guess, made by putting other elements into another crystal's structure, and relaxing or resizing it with learned potentials"}, "ground_state": {"method": "r²SCAN", "program": "dft", "energy_above_hull_meV_per_atom": 0, "magnetic_order": "ferromagnetic", "kind_of_order_is_decided_in_this_method": false}, "notes_on_the_results": {"notes": ["Every transition is moved up by 1.41 eV, which makes the least direct gap 3.76 eV, as in HSE06. The band gap in HSE06 is 3.61 eV, and without a phonon or the flip of a spin nothing is absorbed between the two.", "The transition across r²SCAN's least direct gap, at the zone-boundary point k = (0, 1, 1), is forbidden or nearly so: its Kane energy 2|p|²/m is under 0.01 eV. The first transition at that point whose mean Kane energy is 1 eV or more lies 1.79 eV higher.", "The polarisations' onsets lie close together: their spread, from where one reaches 1 per μm to where all do, is 0.05 eV.", "Up to 11 eV, the mean ε₂, smoothed by 0.1 eV, has 7 peaks, of which the lowest in energy and the most prominent are 3.8 at 4.3 eV, 4.0 at 7.4 eV, 4.5 at 9.3 eV and 3.4 at 9.8 eV.", "The remaining notes are on the crystal's structure and ground state.", "The ground state's moments on plutonium are the spins alone, without the orbital moments that spin–orbit coupling brings. The real moments on plutonium, and their order, may be quite different, or they may vanish.", "The magnetic order is undecided, since the lowest states are too close to rank with confidence."]}, "run_times": {"this_property": ["HSE06 single point with band energies, 2 runs (24 atoms, 24 k-points, bands at 3 k-points, spin-polarised): 4.3 to 6.7 min each on 16 vCPUs (Intel Xeon).", "PBEsol+U single point, 2 runs (24 atoms, 15 k-points, spin-polarised): 51 to 67 s each on 4 vCPUs (Intel Xeon).", "PBEsol+U search for the lowest filling of the orbitals (24 atoms, 15 k-points, spin-polarised, light settings): 57 s on 4 vCPUs (Intel Xeon).", "r²SCAN single point with independent-particle optics, 2 runs (24 atoms, 135 k-points, spin-polarised): 95 s (1 k-point for the optics, 58 empty bands) and 4.6 min (91 empty bands, k·p interpolation between the k-points) on 16 vCPUs.", "Together these used 4.8 vCPU-hours."]}}